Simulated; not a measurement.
{"formula": "Ba2ZnNpS5", "space_group": "Cmc2_1", "property": "altermagnetism and spin splitting", "method": {"name": "r²SCAN+rVV10", "program": "dft", "known_error": "Its classing of a given order agreed with a second analysis for all 137 antiferromagnets in our tests, so it is as sure as the calculated order and structure."}, "notes": ["These values belong to the calculated collinear order, which may well not be the real one, and another order would have others.", "The values leave out spin–orbit coupling.", "The remaining notes are on the crystal's structure and ground state.", "A partly filled 5f shell has several states in r²SCAN, and a calculation can end in one that is up to 0.1 eV per atom above the lowest, with another gap and another ranking of the magnetic orders.", "The moments on neptunium are the spins alone, without the orbital moment, which opposes the spin and is usually as large or larger. The real moments on neptunium, and their order, may be quite different, or they may vanish.", "r²SCAN puts the filled 5f levels of neptunium too high and the empty ones too low, so the real gap may be much wider than r²SCAN's.", "With spin–orbit coupling a gap in r²SCAN+rVV10 is usually too narrow, so it needn't be nearer the real one than the gap without.", "r²SCAN+rVV10 can choose the wrong magnetic order, or give one to a crystal that really has none."], "caution": "Some of these results are doubtful; see the notes after them.", "values": {"is_altermagnet": false, "largest_spin_moment_within_a_sphere_μB": 2.91, "best_other_order_less_best_altermagnet_meV_per_magnetic_atom": -0.4}, "structure": {"cell": {"a": 4.111, "b": 17.76, "c": 12.772}, "sites": [["Ba", "4a", 0, 0.112, 0], ["Ba", "4a", 0, 0.1248, 0.365], ["Zn", "4a", 0, 0.446, 0.2547], ["Np", "4a", 0, 0.2004, 0.6689], ["S", "4a", 0, 0.0482, 0.659], ["S", "4a", 0, 0.294, 0.0295], ["S", "4a", 0, 0.3111, 0.312], ["S", "4a", 0, 0.3473, 0.6799], ["S", "4a", 0, 0.5021, 0.4128]], "relaxed_in": "r²SCAN+rVV10", "starting_structure": "a calculated one from the Alexandria database"}, "ground_state": {"method": "r²SCAN+rVV10", "program": "dft", "energy_above_hull_meV_per_atom": 3, "magnetic_order": "antiferromagnetic", "kind_of_order_is_decided_in_this_method": false}, "notes_on_the_results": {"notes": ["In the calculated order, spins are parallel out to 4.11 Å, and opposed in all of the Np–Np pairs at 6.94 Å and in none at 8.22 Å. The real crystal's pattern can be another.", "It isn't an altermagnet, since a translation takes one spin's atoms to the other's, which makes the two spins' bands the same at every k-point. Of the orders that were searched, the best altermagnet lies within 0.5 meV per Np of it, which is too close to rank. That compares the best order of each sort on the structure and k-points of the search's rougher runs, and so leaves out what each gains by relaxing. The two oppose about the same shares of the near pairs of spins, so a list of orders by those shares may show them as one.", "The remaining notes are on the crystal's structure and ground state.", "The magnetic order is undecided, since the lowest states are too close to rank with confidence.", "The ground state's band edges weren't searched for again with spin–orbit coupling, so its gap with that may be too wide."]}}